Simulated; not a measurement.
{"subject": "Diffusion of one Os adatom on bare CoSi₂(111), ending in a Si–Co–Si trilayer", "series": ["Adatoms on bare CoSi₂(111), ending in a Si–Co–Si trilayer, in which the adatom changes", "Os adatoms on bare faces of compounds and semiconductors, in which the substrate changes"], "substrate": "The cell has Co₂₇Si₅₄ and one adatom, in 11.26 × 11.26 Å at 120°, and is 23.1 Å high. The slab was cut from the bulk crystal, with 3 Si–Co–Si trilayers. The lowest is held at the bulk's places. Its lattice constants are r²SCAN+rVV10's. The clean slab was relaxed in each semilocal method, also from one random shake, which found nothing lower by over 0.02 eV.", "method": {"r²SCAN+rVV10": "Plane-wave PAW in the DFT code, with a cutoff of 570 eV (the middle of a smooth one), 3 × 3 k-points centred on Γ, Gaussian smearing of 0.15 eV extrapolated to zero, and a dipole correction. Spin is collinear, with a free moment. Each site and saddle is converged to 0.03 eV/Å on DFT's own forces, and each saddle's DFT curvature along its path is negative or nearly zero, unless a doubt says otherwise. Forces had an SCF tolerance of 1e-6 eV an atom, which is looser than the default. Each energy had the default, and the program's search for lower electronic states.", "rev-vdW-DF2": "Converged in the same way in the same cell, with a cutoff of 420 eV. Its points began at r²SCAN+rVV10's, and it had no search of its own for other sites or paths.", "RPBE": "Converged in the same way in the same cell, with a cutoff of 420 eV. Its points began at r²SCAN+rVV10's, and it had no search of its own for other sites or paths.", "search": "The learned potential PET-OMat-S v1.0.0, corrected to this case's 15 r²SCAN+rVV10 points, proposed the structures. From 7 unlike places it found 2 sites and traced 2 paths between sites. Exchange with the surface's atoms isn't covered. Every energy here is DFT's, but which sites a saddle joins, and the stability of each point in other directions, rest on that corrected potential.", "left_out": "The energies have no zero-point or thermal part, and no spin–orbit coupling. The cell is neutral, and the surface has no defects but those named."}, "known_errors": ["Against 87 measured barriers on flat faces, mostly of metals, r²SCAN+rVV10's median error is 26% (0.08 eV), more often too high than too low, which misses our mark of 20%. Between cases that share an adatom or a substrate and differ by over 0.1 eV, it has the right order in 169 of 186 pairs, with a mean error of 47% of the mean difference. The measurements have errors too, and those of different laboratories sometimes differ severalfold. Only 9 of them aren't on metals (Ge(001), Si(001), TiO2(110), graphene), and there the median error is 31% (0.09 eV), or 26% in PBEsol.", "Against 26 measured adsorption energies of metal atoms, nearly all on metals, r²SCAN+rVV10's median error is 26% (0.53 eV; always guessing the measured median gives 15%), and it binds too strongly in 21. That misses our mark of 10%.", "A harder search from other starts, begun on another potential, was made for 19 random cases of this sort (4 slower ones, on the less symmetric faces above all, had not ended, and may do worse). It changed 1 of 18 barriers by over 0.03 eV (+0.12 eV), and 3 more had a value in only one of the searches. Rearranged structures are only met by chance, and it met one over 0.1 eV below the usual search's lowest in 4 of those cases. In one its lowest site was 0.1 eV (3%) lower.", "Thicker or wider slabs of this sort weren't tried with an adatom."], "meanings": "An adsorption energy is from the clean slab and the free atom, and is negative where the atom binds. A barrier for hopping is the highest saddle on the lowest route that was found from the adatom's lowest site to a copy of it, less that site's energy. A structure counts as rearranged, and not as a site, if an atom of the slab has left its place, or if the adatom lies over 2 Å below where it would touch the slab from above (by covalent radii).", "energies_eV": {"barrier for hopping, in the easiest direction": {"r²SCAN+rVV10": 2.909, "rev-vdW-DF2": 2.819, "RPBE": 2.686}, "adsorption energy": {"r²SCAN+rVV10": -8.195, "rev-vdW-DF2": -8.125, "RPBE": -7.171}}, "agreement_between_methods": ["The barrier for hopping spans 0.223 eV among these 3 methods, or 8% of their mean size.", "The adsorption energy spans 1.024 eV among these 3 methods, or 13% of their mean size.", "They agree on the sign of each energy that more than one of them gives."], "rates_per_second": {"about": "At 25, 100, 250 and 400 °C, for crossing one copy of that saddle from the site that its barrier counts from, by transition-state theory with no tunnelling or recrossing. Every method takes r²SCAN+rVV10's prefactors, which treat the adatom alone, on a held slab, as a quantum harmonic oscillator. The prefactors haven't been checked against measurements, and an error of 0.1 eV in a barrier changes a rate 49-fold at 25 °C and 5.6-fold at 400 °C.", "hopping, in the easiest direction": {"prefactor": "6.8e12, 6.7e12, 6.6e12, 6.6e12 (from vibrations of 4.5, 4.5 and 4.9 THz at the site, and 3.2 and 4.7 THz across the saddle)", "r²SCAN+rVV10": "4.6e-37, 3.4e-27, 6.3e-16, 1.1e-9", "rev-vdW-DF2": "1.5e-35, 5.7e-26, 4.6e-15, 5.2e-9", "RPBE": "2.7e-33, 3.5e-24, 8.8e-14, 5.1e-8", "fastest_over_slowest": "5.9e3, 1.0e3, 1.4e2, 47"}}, "routes_in_r²SCAN+rVV10": {"barrier for hopping, in the easiest direction": "Routes of this height span the whole plane. On the corrected potential one of them has 2 moves, of 2.3 and 2.3 Å, and advances by (-3.8, 0.0) Å."}, "sites_and_saddles_in_r²SCAN+rVV10": {"lowest site": {"nearest_neighbours_A": "1 Si at 2.24, 3 Si at 2.37, 3 Co at 2.49", "height_over_the_clean_slab's_outermost_atom_A": 0.59, "most_displaced_atom_of_the_slab": "Si, by 0.34 Å", "adatom's_Bader_charge_e": -1.44, "adatom's_Hirshfeld_moment_muB": 0.0, "change_in_the_work_function_eV": -0.16, "atoms_around_the_adatom_A": "Os 0.00 0.00 0.00; Si -0.01 -0.01 -2.24; Si 2.03 1.17 -0.30; Si -2.04 1.17 -0.31; Si 0.00 -2.35 -0.31; Co 0.00 2.19 -1.18; Co 1.89 -1.10 -1.18; Co -1.90 -1.10 -1.18; Si 0.00 2.21 -3.54; Si 1.91 -1.11 -3.54; Si -1.92 -1.11 -3.55"}, "saddle of the hop": {"energy_over_the_lowest_site_eV": 2.909, "nearest_neighbours_A": "1 Co at 2.26, 1 Si at 2.37, 1 Si at 2.38", "height_over_the_clean_slab's_outermost_atom_A": 1.37, "most_displaced_atom_of_the_slab": "Si, by 0.11 Å", "adatom's_Bader_charge_e": -0.66, "adatom's_Hirshfeld_moment_muB": 2.07, "cell's_moment_muB": 3.26, "change_in_the_work_function_eV": -0.5, "adatom's_rough_share_of_the_motion_along_the_path": 0.83, "atoms_around_the_adatom_A": "Os 0.00 0.00 0.00; Co 0.00 0.79 -2.11; Si 1.95 -0.38 -1.30; Si -1.95 -0.38 -1.30; Si 0.00 -1.44 -2.89; Si 0.00 2.95 -1.32; Co 1.85 -2.51 -2.05; Co -1.85 -2.51 -2.05; Si 1.89 1.84 -2.89; Si -1.89 1.84 -2.89; Si 0.00 -3.66 -1.41"}, "other site 1": {"energy_over_the_lowest_site_eV": 2.436, "nearest_neighbours_A": "1 Co at 2.23, 3 Si at 2.44", "height_over_the_clean_slab's_outermost_atom_A": 1.29, "most_displaced_atom_of_the_slab": "Co, by 0.27 Å", "adatom's_Bader_charge_e": -0.81, "adatom's_Hirshfeld_moment_muB": 1.3, "cell's_moment_muB": 2.77, "change_in_the_work_function_eV": -0.54, "atoms_around_the_adatom_A": "Os 0.00 0.00 0.00; Co 0.00 0.00 -2.23; Si 1.86 -1.07 -1.15; Si 0.00 2.15 -1.15; Si -1.86 -1.07 -1.15; Si 0.00 -2.21 -2.81; Si 1.91 1.11 -2.81; Si -1.92 1.11 -2.81; Co 3.72 -0.01 -1.94; Co 1.87 -3.22 -1.94; Co 1.85 3.22 -1.94; Co -1.87 -3.22 -1.94; Co -3.72 -0.01 -1.94; Co -1.85 3.22 -1.94"}}, "clean_surface": {"work_function_eV": {"r²SCAN+rVV10": 5.36, "rev-vdW-DF2": 5.28, "RPBE": 5.04}}, "free_atom": {"moment_muB": {"r²SCAN+rVV10": 4.0, "rev-vdW-DF2": 4.0, "RPBE": 4.0}}, "run_times": ["r²SCAN+rVV10 relaxation of a clean slab (81 atoms): 831 s on 16 vCPUs (AMD EPYC).", "search for sites and paths on the learned potential PET-OMat-S v1.0.0 (82 atoms): 90 s on 8 vCPUs (AMD EPYC).", "r²SCAN+rVV10 single points that steer the search in the DFT code, 3 runs (82 atoms): 16 to 29 s each on one H100.", "search for sites and paths on the learned potential PET-OMat-S v1.0.0, corrected to the DFT points so far, 2 runs (82 atoms): 74 to 133 s each on 8 vCPUs (AMD EPYC, Intel Xeon).", "r²SCAN+rVV10 points that settle a minimum, and its search for lower states, in the DFT code, 2 runs (82 atoms): 54 s each on one H100.", "r²SCAN+rVV10 points that settle a saddle, and its search for lower states, in the DFT code (82 atoms): 60 s on one H100.", "r²SCAN+rVV10 single point of a clean slab, with the search for lower states, in the DFT code (81 atoms): 855 s on 16 vCPUs (Intel Xeon).", "r²SCAN+rVV10 states of a free atom in the DFT code (1 atoms): 363 s on 8 vCPUs (AMD EPYC).", "r²SCAN+rVV10 single points for the adatom's vibrations in the DFT code, 2 runs (82 atoms): 28 to 39 s each on one H100.", "rev-vdW-DF2 relaxation of a clean slab, 2 runs (81 atoms): 42 to 301 s each on 16 vCPUs (AMD EPYC).", "rev-vdW-DF2 single point of a clean slab, with the search for lower states, in the DFT code (81 atoms): 312 s on 16 vCPUs (AMD EPYC).", "rev-vdW-DF2 states of a free atom in the DFT code (1 atoms): 43 s on 8 vCPUs (AMD EPYC).", "rev-vdW-DF2 points that settle a minimum, and its search for lower states, in the DFT code (82 atoms): 27 s on one H100.", "rev-vdW-DF2 points that settle a saddle, and its search for lower states, in the DFT code (82 atoms): 44 s on one H100.", "RPBE relaxation of a clean slab, 2 runs (81 atoms): 31 to 265 s each on 16 vCPUs (AMD EPYC, Intel Xeon).", "RPBE single point of a clean slab, with the search for lower states, in the DFT code (81 atoms): 216 s on 16 vCPUs (AMD EPYC).", "RPBE states of a free atom in the DFT code (1 atoms): 55 s on 8 vCPUs (AMD EPYC).", "RPBE points that settle a minimum, and its search for lower states, in the DFT code (82 atoms): 28 s on one H100.", "RPBE points that settle a saddle, and its search for lower states, in the DFT code (82 atoms): 37 s on one H100."]}